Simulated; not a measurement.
{"material": "amorphous Hf₀.₈B₀.₂O₁.₉ on Si", "family": "amorphous insulators on silicon, germanium and other cubic channels", "design": {"channel": "Si", "host": "Hf", "guest": "B", "share": 0.2, "nitrogen": 0}, "what": "one periodic stack of amorphous Hf₀.₈B₀.₂O₁.₉ and Si(001), with two interfaces", "formula": "Hf32B8O92Si88", "method": "A stack is periodic, with two abrupt interfaces on Si(001), and has no native oxide, interlayer, hydrogen or fixed charge. The insulator has just enough extra anions to take the electrons of the faces' cut bonds. The insulator was melted and quenched between the faces by the learned potential PET-MAD, with every mass set to 25 u, under restraints that keep the channel whole, its back bonds free of anions, the anions apart and the film unpolarised. Then r²SCAN relaxed it for up to about eight steps at one k-point, with the channel's inner planes held, and lined up the two sides by the potentials at their atoms. The insulator's edges are medians over 6 cells of the glass alone, which PET-MAD quenched and r²SCAN relaxed. They are from PBE0 with 1/ε∞ of exact exchange, in one snapshot of PET-MAD's zero-point and 300 K vibrations. The channel's edges are HSE06's at r²SCAN's lattice, with the valence edge raised as spin–orbit coupling raises r²SCAN's. The code is our DFT code, but for the channel's lattice and spin–orbit shift and the glass's ε∞, which are VASP's.", "check_against_measurements": {"summary": "This method failed its check, against internal photoemission from one group on 12 channels and photoemission from seven groups on silicon. Between channels, a change in the insulator's conduction edge over the channel's valence edge was 0.68 eV off (root mean square), where 0.5 was allowed and predicting no change gives 0.70. A change of insulator was 0.69 eV off for electrons, against 0.64, and 0.87 for holes, against 0.92. Without silica, both were about twice as far off as predicting no change. Against internal photoemission, the conduction edges of insulators other than silica lay 0.5 eV too low on silicon, on average, and 0.5 eV too high on germanium. Barriers for holes were 0.7 eV too high on average, and Al₂O₃'s and HfO₂'s on silicon 0.9 to 2.3 eV too high. Nine of the alloy channels weren't compared, SiGe among them. The channel's gap, which the barrier for electrons subtracts, is unchecked, as are the density, the permittivity and the bonds.", "properties": {}}, "caveats": ["The potential feels no long-range field, and it sets where the ions near the interface end up, and so the interface's dipole. Melting eight pairs again in r²SCAN moved their mean barriers by up to 0.7 eV, and the standard errors leave that out.", "A stack has a gap if r²SCAN gives it over 0.3 eV at its one k-point. The others are averaged in, and the mean is unsound if they are the majority.", "By our own rule, a cell is partly crystallised if its cations' strongest Bragg peak is over half a perfect crystal's. Glassy ones have 0.15 to 0.4 of it, and some lie between.", "The hybrid's gaps of these glasses can miss those of real films by about 2 eV either way. Silica's is 9.9 eV against a measured 8.9 (Afanas'ev and Stesmans, 2000)."], "against_photoemission": "This very pair wasn't compared. In the check's HfO₂ on Si, the insulator's conduction edge over the channel's valence edge is 0.65 eV below the median of 3 series of measurements (whose values span 0.1 eV), and the barrier for holes is 1.12 eV above the median of 6 series of measurements (whose values span 0.6 eV). In the check's Hf₀.₉Si₀.₁O₂ on Si, the insulator's conduction edge over the channel's valence edge is 0.25 eV below one group's measured value, and the barrier for holes is 0.63 eV above one group's measured value. This design may miss by another amount.", "this_stack": {"electron_barrier_ev": 1.773, "hole_barrier_ev": 3.43, "r2scan_gap_at_one_k_point_ev": 1.263}, "mean_of_all_stacks": {"electron_barrier_ev": 1.719, "hole_barrier_ev": 3.484, "percent_with_a_gap": 80.0}, "partly_crystallised": false, "strongest_bragg_peak_of_the_cations": 0.224, "mean_atom_of_the_channel_faces": {"bonds_to_insulator_anions": 2.0, "bonds_to_insulator_cations": 0.0, "bonds_along_the_face": 0.0, "share_with_under_four_bonds": 0.0}, "largest_force_left_ev_angstrom": 0.278, "quench_ps": 13.8, "structure_from_learned_potential": {"lattice_angstrom": [[10.88, 0.0, 0.0], [0.0, 10.88, 0.0], [0.0, 0.0, 31.496]], "sites_fractional": [["Si", 0.0127, 0.023, 0.4323], ["Si", 0.226, 0.2237, 0.4305], ["Si", 0.9608, 0.4856, 0.4344], ["Si", 0.2673, 0.7809, 0.4335], ["Si", 0.4796, 0.9821, 0.4315], ["Si", 0.7553, 0.2764, 0.4298], ["Si", 0.5138, 0.533, 0.4306], ["Si", 0.7204, 0.7389, 0.432], ["Si", 0.1171, 0.3788, 0.393], ["Si", 0.3725, 0.1242, 0.3883], ["Si", 0.1212, 0.8796, 0.3899], ["Si", 0.3697, 0.6359, 0.389], ["Si", 0.6177, 0.3851, 0.3879], ["Si", 0.8712, 0.1317, 0.3898], ["Si", 0.6186, 0.8764, 0.3874], ["Si", 0.8671, 0.6307, 0.39], ["Si", 0.9997, 0.2528, 0.3462], ["Si", 0.2484, 0.9989, 0.3451], ["Si", 0.0, 0.7498, 0.347], ["Si", 0.2464, 0.5013, 0.3479], ["Si", 0.499, 0.2504, 0.3461], ["Si", 0.7491, 0.002, 0.3464], ["Si", 0.4979, 0.7506, 0.3442], ["Si", 0.7498, 0.5023, 0.3451], ["Si", 0.125, 0.125, 0.3023], ["Si", 0.375, 0.375, 0.3023], ["Si", 0.125, 0.625, 0.3023], ["Si", 0.375, 0.875, 0.3023], ["Si", 0.625, 0.125, 0.3023], ["Si", 0.875, 0.375, 0.3023], ["Si", 0.625, 0.625, 0.3023], ["Si", 0.875, 0.875, 0.3023], ["Si", 0.0, 0.0, 0.2591], ["Si", 0.25, 0.25, 0.2591], ["Si", 0.0, 0.5, 0.2591], ["Si", 0.25, 0.75, 0.2591], ["Si", 0.5, 0.0, 0.2591], ["Si", 0.75, 0.25, 0.2591], ["Si", 0.5, 0.5, 0.2591], ["Si", 0.75, 0.75, 0.2591], ["Si", 0.125, 0.375, 0.2159], ["Si", 0.375, 0.125, 0.2159], ["Si", 0.125, 0.875, 0.2159], ["Si", 0.375, 0.625, 0.2159], ["Si", 0.625, 0.375, 0.2159], ["Si", 0.875, 0.125, 0.2159], ["Si", 0.625, 0.875, 0.2159], ["Si", 0.875, 0.625, 0.2159], ["Si", 0.0, 0.25, 0.1727], ["Si", 0.25, 0.0, 0.1727], ["Si", 0.0, 0.75, 0.1727], ["Si", 0.25, 0.5, 0.1727], ["Si", 0.5, 0.25, 0.1727], ["Si", 0.75, 0.0, 0.1727], ["Si", 0.5, 0.75, 0.1727], ["Si", 0.75, 0.5, 0.1727], ["Si", 0.125, 0.125, 0.1295], ["Si", 0.375, 0.375, 0.1295], ["Si", 0.125, 0.625, 0.1295], ["Si", 0.375, 0.875, 0.1295], ["Si", 0.625, 0.125, 0.1295], ["Si", 0.875, 0.375, 0.1295], ["Si", 0.625, 0.625, 0.1295], ["Si", 0.875, 0.875, 0.1295], ["Si", 0.0017, 0.9966, 0.0839], ["Si", 0.2561, 0.2473, 0.084], ["Si", 0.0127, 0.4878, 0.0869], ["Si", 0.2557, 0.7417, 0.0877], ["Si", 0.5073, 0.9969, 0.0877], ["Si", 0.7595, 0.2405, 0.0839], ["Si", 0.507, 0.4934, 0.0834], ["Si", 0.7558, 0.744, 0.0855], ["Si", 0.1357, 0.3706, 0.0378], ["Si", 0.3914, 0.1225, 0.0433], ["Si", 0.1296, 0.8616, 0.0451], ["Si", 0.3783, 0.6217, 0.0419], ["Si", 0.6364, 0.3631, 0.0395], ["Si", 0.8875, 0.1197, 0.0351], ["Si", 0.6312, 0.8752, 0.0436], ["Si", 0.8869, 0.6094, 0.0456], ["Si", 0.0031, 0.2635, 0.9888], ["Si", 0.2787, 0.9719, 0.0082], ["Si", 0.0264, 0.7145, 0.0015], ["Si", 0.2407, 0.5217, 0.9945], ["Si", 0.5336, 0.2191, 0.9941], ["Si", 0.7359, 0.0079, 0.994], ["Si", 0.4795, 0.7737, 0.0019], ["Si", 0.792, 0.4631, 0.9997], ["Hf", 0.2269, 0.1902, 0.6424], ["Hf", 0.5477, 0.0694, 0.6567], ["B", 0.1711, 0.2766, 0.8535], ["O", 0.6387, 0.3233, 0.7901], ["O", 0.9253, 0.2766, 0.5387], ["O", 0.6226, 0.8972, 0.6286], ["O", 0.7392, 0.6534, 0.6369], ["O", 0.7705, 0.1314, 0.856], ["O", 0.7082, 0.3444, 0.565], ["O", 0.6335, 0.112, 0.9798], ["O", 0.6045, 0.0044, 0.868], ["O", 0.9788, 0.5385, 0.568], ["O", 0.407, 0.8134, 0.7346], ["B", 0.3719, 0.6397, 0.8697], ["Hf", 0.557, 0.3249, 0.6038], ["B", 0.3913, 0.6945, 0.7529], ["Hf", 0.5256, 0.47, 0.8074], ["O", 0.7201, 0.8199, 0.5662], ["O", 0.9032, 0.2565, 0.63], ["O", 0.3535, 0.4314, 0.794], ["Hf", 0.8114, 0.0425, 0.7324], ["O", 0.4819, 0.2801, 0.9506], ["Hf", 0.9512, 0.3386, 0.6828], ["O", 0.4793, 0.6541, 0.7798], ["Hf", 0.7325, 0.7247, 0.9564], ["O", 0.8538, 0.7125, 0.7963], ["O", 0.0282, 0.4988, 0.6555], ["O", 0.5045, 0.7725, 0.582], ["Hf", 0.8172, 0.1926, 0.5796], ["O", 0.3506, 0.7856, 0.6613], ["O", 0.7687, 0.722, 0.8971], ["O", 0.0649, 0.7591, 0.7139], ["O", 0.1283, 0.8766, 0.9074], ["O", 0.4446, 0.4851, 0.4729], ["Hf", 0.1549, 0.0702, 0.9148], ["Hf", 0.52, 0.0009, 0.7537], ["Hf", 0.1383, 0.4861, 0.6031], ["O", 0.1199, 0.1239, 0.4416], ["O", 0.1864, 0.4794, 0.5294], ["O", 0.1163, 0.2521, 0.686], ["O", 0.8161, 0.9247, 0.8553], ["Hf", 0.6715, 0.7217, 0.7724], ["O", 0.1313, 0.6213, 0.9819], ["O", 0.937, 0.7597, 0.9623], ["O", 0.1242, 0.1611, 0.8523], ["O", 0.4039, 0.9818, 0.692], ["Hf", 0.8447, 0.6165, 0.8499], ["O", 0.0939, 0.4787, 0.7421], ["O", 0.5903, 0.8699, 0.7905], ["O", 0.5525, 0.7288, 0.9597], ["O", 0.8247, 0.8377, 0.7329], ["B", 0.6522, 0.1029, 0.488], ["Hf", 0.8588, 0.4372, 0.5247], ["O", 0.3744, 0.8818, 0.4472], ["O", 0.767, 0.8097, 0.4738], ["O", 0.8484, 0.3844, 0.4537], ["O", 0.2223, 0.6597, 0.5757], ["O", 0.7435, 0.5433, 0.9597], ["O", 0.9624, 0.7695, 0.5402], ["O", 0.1098, 0.6893, 0.7968], ["O", 0.5502, 0.1672, 0.7117], ["O", 0.2032, 0.0452, 0.9734], ["Hf", 0.1981, 0.5195, 0.7944], ["O", 0.9941, 0.7055, 0.8724], ["O", 0.959, 0.9763, 0.4771], ["O", 0.3248, 0.0356, 0.8905], ["O", 0.2956, 0.8785, 0.8157], ["O", 0.2006, 0.7224, 0.4756], ["O", 0.6734, 0.5887, 0.8193], ["Hf", 0.603, 0.1827, 0.8304], ["Hf", 0.3364, 0.3951, 0.5116], ["O", 0.3087, 0.4797, 0.9511], ["O", 0.8348, 0.221, 0.7176], ["O", 0.3859, 0.7604, 0.8798], ["Hf", 0.955, 0.0761, 0.8342], ["O", 0.0458, 0.9055, 0.8269], ["O", 0.7249, 0.0639, 0.5204], ["O", 0.2885, 0.2597, 0.4752], ["O", 0.1105, 0.3703, 0.8294], ["O", 0.4291, 0.3552, 0.5609], ["O", 0.5768, 0.4754, 0.7353], ["O", 0.1856, 0.3144, 0.6005], ["O", 0.6481, 0.9612, 0.7033], ["O", 0.9732, 0.0413, 0.8983], ["O", 0.5066, 0.5375, 0.6272], ["O", 0.0678, 0.2236, 0.9453], ["O", 0.1519, 0.0315, 0.6286], ["Hf", 0.1408, 0.6016, 0.6999], ["O", 0.3771, 0.8747, 0.9868], ["Hf", 0.8425, 0.9105, 0.5196], ["O", 0.8616, 0.9991, 0.6697], ["O", 0.4574, 0.0851, 0.8066], ["Hf", 0.3814, 0.6682, 0.6148], ["B", 0.3812, 0.8576, 0.6942], ["O", 0.892, 0.3655, 0.9803], ["Hf", 0.1062, 0.6511, 0.523], ["O", 0.9109, 0.4532, 0.8365], ["B", 0.729, 0.0104, 0.8633], ["Hf", 0.8402, 0.6737, 0.5833], ["Hf", 0.9907, 0.8161, 0.7702], ["Hf", 0.6672, 0.3102, 0.7266], ["O", 0.5247, 0.3272, 0.8588], ["O", 0.7737, 0.9223, 0.9526], ["O", 0.257, 0.6077, 0.8528], ["O", 0.7962, 0.4471, 0.6987], ["Hf", 0.9374, 0.8583, 0.9049], ["O", 0.266, 0.3054, 0.8787], ["O", 0.4157, 0.1878, 0.6338], ["O", 0.4565, 0.5457, 0.8723], ["O", 0.6228, 0.6291, 0.4441], ["O", 0.6798, 0.2143, 0.4689], ["O", 0.6447, 0.153, 0.6098], ["Hf", 0.9845, 0.9629, 0.6268], ["B", 0.9759, 0.3543, 0.8244], ["Hf", 0.4043, 0.3858, 0.9072], ["O", 0.9518, 0.0119, 0.7694], ["O", 0.2913, 0.6258, 0.7416], ["Hf", 0.7569, 0.8194, 0.6723], ["O", 0.9859, 0.5406, 0.4828], ["O", 0.7537, 0.5748, 0.5414], ["Hf", 0.4226, 0.9357, 0.8548], ["O", 0.9214, 0.7936, 0.6308], ["O", 0.6428, 0.7038, 0.7084], ["O", 0.6132, 0.3519, 0.663], ["O", 0.6811, 0.0914, 0.7745], ["O", 0.2534, 0.5563, 0.648], ["B", 0.6118, 0.8295, 0.5907], ["O", 0.9044, 0.0186, 0.5744], ["Hf", 0.6397, 0.5367, 0.6766], ["O", 0.9361, 0.2488, 0.8089], ["O", 0.5544, 0.0358, 0.4729], ["Hf", 0.1744, 0.7851, 0.8515]]}, "structure_after_r2scan": {"lattice_angstrom": [[10.88, 0.0, 0.0], [0.0, 10.88, 0.0], [0.0, 0.0, 31.496]], "sites_fractional": [["Si", 0.0118, 0.032, 0.4314], ["Si", 0.2256, 0.227, 0.4312], ["Si", 0.9658, 0.4905, 0.4313], ["Si", 0.27, 0.7885, 0.4325], ["Si", 0.4785, 0.9872, 0.4299], ["Si", 0.7571, 0.2841, 0.4285], ["Si", 0.5147, 0.5367, 0.4319], ["Si", 0.7182, 0.7417, 0.4313], ["Si", 0.1199, 0.3804, 0.3924], ["Si", 0.3711, 0.1292, 0.3882], ["Si", 0.1202, 0.8846, 0.3903], ["Si", 0.3703, 0.6383, 0.39], ["Si", 0.6162, 0.3899, 0.388], ["Si", 0.8705, 0.1371, 0.389], ["Si", 0.6174, 0.8792, 0.3869], ["Si", 0.8669, 0.6356, 0.3893], ["Si", 0.0011, 0.2546, 0.3455], ["Si", 0.2492, 0.0008, 0.345], ["Si", 0.0018, 0.7525, 0.3465], ["Si", 0.2491, 0.5032, 0.3476], ["Si", 0.5002, 0.2522, 0.3459], ["Si", 0.7499, 0.0031, 0.3461], ["Si", 0.4982, 0.7509, 0.3441], ["Si", 0.7504, 0.5038, 0.3448], ["Si", 0.125, 0.125, 0.3023], ["Si", 0.375, 0.375, 0.3023], ["Si", 0.125, 0.625, 0.3023], ["Si", 0.375, 0.875, 0.3023], ["Si", 0.625, 0.125, 0.3023], ["Si", 0.875, 0.375, 0.3023], ["Si", 0.625, 0.625, 0.3023], ["Si", 0.875, 0.875, 0.3023], ["Si", 0.0, 0.0, 0.2591], ["Si", 0.25, 0.25, 0.2591], ["Si", 0.0, 0.5, 0.2591], ["Si", 0.25, 0.75, 0.2591], ["Si", 0.5, 0.0, 0.2591], ["Si", 0.75, 0.25, 0.2591], ["Si", 0.5, 0.5, 0.2591], ["Si", 0.75, 0.75, 0.2591], ["Si", 0.125, 0.375, 0.2159], ["Si", 0.375, 0.125, 0.2159], ["Si", 0.125, 0.875, 0.2159], ["Si", 0.375, 0.625, 0.2159], ["Si", 0.625, 0.375, 0.2159], ["Si", 0.875, 0.125, 0.2159], ["Si", 0.625, 0.875, 0.2159], ["Si", 0.875, 0.625, 0.2159], ["Si", 0.0, 0.25, 0.1727], ["Si", 0.25, 0.0, 0.1727], ["Si", 0.0, 0.75, 0.1727], ["Si", 0.25, 0.5, 0.1727], ["Si", 0.5, 0.25, 0.1727], ["Si", 0.75, 0.0, 0.1727], ["Si", 0.5, 0.75, 0.1727], ["Si", 0.75, 0.5, 0.1727], ["Si", 0.125, 0.125, 0.1295], ["Si", 0.375, 0.375, 0.1295], ["Si", 0.125, 0.625, 0.1295], ["Si", 0.375, 0.875, 0.1295], ["Si", 0.625, 0.125, 0.1295], ["Si", 0.875, 0.375, 0.1295], ["Si", 0.625, 0.625, 0.1295], ["Si", 0.875, 0.875, 0.1295], ["Si", 0.999, 0.9978, 0.0848], ["Si", 0.2534, 0.249, 0.0849], ["Si", 0.0099, 0.4898, 0.0877], ["Si", 0.2518, 0.7439, 0.0882], ["Si", 0.5026, 0.0001, 0.0881], ["Si", 0.7559, 0.2418, 0.0846], ["Si", 0.5038, 0.4951, 0.0844], ["Si", 0.7528, 0.7462, 0.0864], ["Si", 0.1298, 0.3701, 0.0394], ["Si", 0.382, 0.1222, 0.0436], ["Si", 0.1217, 0.8611, 0.0458], ["Si", 0.3726, 0.6211, 0.0432], ["Si", 0.6278, 0.3628, 0.0411], ["Si", 0.8804, 0.1185, 0.0366], ["Si", 0.625, 0.8743, 0.045], ["Si", 0.8801, 0.6109, 0.0474], ["Si", 0.9924, 0.264, 0.9931], ["Si", 0.2683, 0.9716, 0.009], ["Si", 0.017, 0.7145, 0.003], ["Si", 0.2314, 0.5222, 0.9976], ["Si", 0.5249, 0.2179, 0.9966], ["Si", 0.7271, 0.008, 0.9968], ["Si", 0.4708, 0.7745, 0.0044], ["Si", 0.7829, 0.4642, 0.0032], ["Hf", 0.2137, 0.1901, 0.642], ["Hf", 0.5363, 0.062, 0.6594], ["B", 0.1509, 0.2787, 0.8548], ["O", 0.5879, 0.3232, 0.7835], ["O", 0.9012, 0.2954, 0.5413], ["O", 0.619, 0.9064, 0.6263], ["O", 0.7549, 0.6584, 0.6355], ["O", 0.7457, 0.132, 0.8542], ["O", 0.6806, 0.3529, 0.5766], ["O", 0.6262, 0.1128, 0.9822], ["O", 0.5845, 0.0014, 0.8697], ["O", 0.982, 0.5557, 0.5664], ["O", 0.3853, 0.8036, 0.7342], ["B", 0.3492, 0.6416, 0.8726], ["Hf", 0.5301, 0.3226, 0.6109], ["B", 0.3741, 0.6805, 0.7493], ["Hf", 0.5015, 0.4686, 0.8147], ["O", 0.7106, 0.8256, 0.5631], ["O", 0.8973, 0.2058, 0.6283], ["O", 0.3314, 0.4356, 0.7973], ["Hf", 0.7752, 0.0632, 0.731], ["O", 0.468, 0.277, 0.9534], ["Hf", 0.9376, 0.3238, 0.6752], ["O", 0.466, 0.6306, 0.772], ["Hf", 0.7195, 0.7227, 0.9592], ["O", 0.8357, 0.704, 0.7958], ["O", 0.022, 0.4874, 0.6528], ["O", 0.4916, 0.7974, 0.5789], ["Hf", 0.7826, 0.198, 0.5751], ["O", 0.3393, 0.8097, 0.6589], ["O", 0.7508, 0.7215, 0.9], ["O", 0.0428, 0.7526, 0.7135], ["O", 0.1065, 0.8807, 0.9064], ["O", 0.4512, 0.4875, 0.4755], ["Hf", 0.1342, 0.0737, 0.9161], ["Hf", 0.5033, 0.9687, 0.7594], ["Hf", 0.1377, 0.4945, 0.6013], ["O", 0.1207, 0.1277, 0.4444], ["O", 0.1904, 0.4908, 0.5313], ["O", 0.1034, 0.2453, 0.6863], ["O", 0.7966, 0.9255, 0.8568], ["Hf", 0.6631, 0.6925, 0.7643], ["O", 0.123, 0.6215, 0.9845], ["O", 0.9268, 0.7581, 0.9638], ["O", 0.1034, 0.1636, 0.8534], ["O", 0.3896, 0.9883, 0.6998], ["Hf", 0.8202, 0.6193, 0.8507], ["O", 0.0719, 0.4803, 0.7428], ["O", 0.5773, 0.8379, 0.7899], ["O", 0.5405, 0.7254, 0.9623], ["O", 0.8025, 0.8133, 0.731], ["B", 0.6465, 0.1155, 0.4867], ["Hf", 0.8709, 0.4576, 0.5208], ["O", 0.3757, 0.8884, 0.448], ["O", 0.7623, 0.8165, 0.4727], ["O", 0.8541, 0.3913, 0.4519], ["O", 0.2168, 0.6812, 0.5739], ["O", 0.7302, 0.5424, 0.9635], ["O", 0.959, 0.7821, 0.5361], ["O", 0.0881, 0.6927, 0.7964], ["O", 0.5955, 0.171, 0.7047], ["O", 0.1884, 0.0378, 0.9735], ["Hf", 0.1748, 0.5227, 0.7946], ["O", 0.9693, 0.7157, 0.8709], ["O", 0.9491, 0.991, 0.4756], ["O", 0.3066, 0.0417, 0.8934], ["O", 0.2845, 0.8756, 0.8186], ["O", 0.2057, 0.7326, 0.4755], ["O", 0.6515, 0.5843, 0.8219], ["Hf", 0.5786, 0.1804, 0.8271], ["Hf", 0.3369, 0.4004, 0.5125], ["O", 0.2963, 0.4763, 0.954], ["O", 0.8314, 0.2405, 0.7223], ["O", 0.3714, 0.7587, 0.8847], ["Hf", 0.9328, 0.0771, 0.8337], ["O", 0.0319, 0.9142, 0.8221], ["O", 0.709, 0.0787, 0.5223], ["O", 0.2873, 0.2668, 0.476], ["O", 0.0911, 0.3734, 0.8311], ["O", 0.413, 0.3493, 0.5643], ["O", 0.6571, 0.5197, 0.7353], ["O", 0.1734, 0.3202, 0.6021], ["O", 0.6269, 0.9521, 0.7064], ["O", 0.9517, 0.0446, 0.8982], ["O", 0.4962, 0.5665, 0.6228], ["O", 0.0539, 0.2228, 0.949], ["O", 0.1361, 0.0367, 0.6259], ["Hf", 0.1194, 0.5974, 0.6987], ["O", 0.3702, 0.8762, 0.9889], ["Hf", 0.8364, 0.9215, 0.5173], ["O", 0.8405, 0.0027, 0.6745], ["O", 0.4374, 0.0703, 0.809], ["Hf", 0.3693, 0.6934, 0.6121], ["B", 0.3648, 0.8647, 0.6957], ["O", 0.8837, 0.3675, 0.9842], ["Hf", 0.1078, 0.6657, 0.5216], ["O", 0.893, 0.4574, 0.8389], ["B", 0.7075, 0.0109, 0.8628], ["Hf", 0.8411, 0.691, 0.5805], ["Hf", 0.9638, 0.8154, 0.7685], ["Hf", 0.6653, 0.3364, 0.7215], ["O", 0.5087, 0.3252, 0.8608], ["O", 0.7645, 0.9221, 0.9554], ["O", 0.237, 0.6157, 0.853], ["O", 0.7782, 0.4239, 0.6743], ["Hf", 0.9155, 0.8618, 0.907], ["O", 0.2441, 0.307, 0.8812], ["O", 0.4007, 0.1843, 0.64], ["O", 0.4309, 0.5428, 0.8757], ["O", 0.6248, 0.631, 0.4461], ["O", 0.6824, 0.2253, 0.4688], ["O", 0.626, 0.1572, 0.614], ["Hf", 0.9589, 0.0041, 0.6259], ["B", 0.9568, 0.3582, 0.8261], ["Hf", 0.3859, 0.38, 0.9102], ["O", 0.904, 0.0086, 0.7699], ["O", 0.2677, 0.6193, 0.7406], ["Hf", 0.7495, 0.8274, 0.6707], ["O", 0.9967, 0.5482, 0.4797], ["O", 0.7568, 0.5784, 0.5406], ["Hf", 0.4037, 0.9347, 0.8603], ["O", 0.9064, 0.827, 0.6255], ["O", 0.61, 0.717, 0.6976], ["O", 0.5481, 0.3846, 0.672], ["O", 0.6515, 0.0773, 0.7781], ["O", 0.2415, 0.5746, 0.6466], ["B", 0.604, 0.8433, 0.5874], ["O", 0.887, 0.0298, 0.5699], ["Hf", 0.633, 0.5559, 0.6679], ["O", 0.9149, 0.2525, 0.8113], ["O", 0.5533, 0.0461, 0.4707], ["Hf", 0.1488, 0.7911, 0.8499]]}, "definitions": "The barrier for holes is the channel's valence edge less the insulator's, and that for electrons is the insulator's conduction edge less the channel's. By our own rule, the glass's valence edge passes over one filled level for every 20 anions, which in oxides usually puts it 0.2 to 0.7 eV under the highest, and with nitrogen can put it further. Its conduction edge passes over up to as many empty levels that are spread over fewer than ten atoms.", "run_times": ["r²SCAN and HSE06 on the channel's crystal in our DFT code (8 atoms): 26 s on 16 vCPUs (Intel Xeon).", "melt, quench and vibrations of the glass with PET-MAD, 6 runs (116 atoms): 1,076 to 4,463 s each on 4 vCPUs (AMD EPYC, Intel Xeon).", "r²SCAN relaxation of the glass in our DFT code, 6 runs (116 atoms): 196 to 1,174 s each on 16 vCPUs (AMD EPYC, Intel Xeon).", "levels of the glass in our DFT code, once with HSE06 and twice with dielectric-dependent PBE0, 6 runs (116 atoms): 834 to 1,668 s each on 16 vCPUs (Intel Xeon).", "melt and quench of the insulator on the channel with PET-MAD, 10 runs (220 atoms): 601 to 1,314 s each on 16 vCPUs (AMD EPYC, Intel Xeon).", "r²SCAN relaxation of the stack in our DFT code, 10 runs (220 atoms): 128 to 435 s each on 16 vCPUs (AMD EPYC, Intel Xeon)."]}